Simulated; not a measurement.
{"formula": "CuTi(PO4)2", "space_group": "P1", "property": "relaxed structure and formation energy", "method": {"name": "r²SCAN+U (U = 3 eV on Cu and 1.4 eV on Ti)", "program": "dft", "known_error": "On oxides, oxysalts and halides of mono- and divalent Cu in our tests, each left out of the fit of its elements' energies, it missed measured formation enthalpies by 0.02 eV per atom on average. Its competing phases and elements may have used any of our builds. Put on one zero, their energies agreed within 0.13 meV per atom in nine of ten, but about one magnetic run in fifty ended in another state."}, "notes": ["A learned potential took the relaxation's first steps, and DFT finished it. No distortion of lower symmetry was looked for, except any that an order of spins or orbitals brings, so the crystal may be unstable against one.", "The hull is built from a list of measured and predicted phases of these elements, in the same method. Most of those were relaxed by a learned potential and then loosely by DFT, which in a few left the potential's cell as it was.", "The energies of the metals with a U, and of O₂, F₂ and Cl₂, each have a shift that is fitted to measured formation enthalpies.", "A label such as Cu1 counts that element's sites, in the structure's order.", "The formation energy is relative to Cu's fitted energy, Ti's fitted energy, black P (measured enthalpies usually start from red P or else from white P, which lies higher) and O₂'s fitted energy.", "In our tests on ten oxides and oxychlorides of divalent Cu, the gap in r²SCAN with a U missed measured ones by 0.4 eV on average, and was from 1.0 too narrow to 0.4 too wide.", "r²SCAN+U can choose the wrong magnetic order, or give one to a crystal that really has none.", "With a U, an order of the d orbitals can distort a crystal far more than it really does."], "caution": "Some of these results are doubtful; see the notes after them.", "values": {"formation_energy_eV_per_atom": -2.407, "energy_above_hull_meV_per_atom": 45, "band_gap_eV": 0.98, "gap_is_direct": false, "least_direct_gap_eV": 1.38, "density_g_per_cm3": 3.47, "volume_Å3_per_atom": 12.02, "magnetic_order": "ferrimagnetic", "kind_of_order_is_decided_in_this_method": false, "net_moment_μB_per_formula_unit": 0.33, "dimensions_of_bonding": 3, "is_polar": true, "nearest_neighbours_Å": {"P–O": 1.48, "Ti–O": 1.85, "Cu–O": 1.9}, "neighbours": {"Cu1": "6 O at 1.98 to 2.41 Å", "Cu2": "6 O (5 at 1.90 to 2.15 and 1 at 2.43 Å) [CuO₆ octahedron, uneven bonds, angles 70 to 114°]", "Cu3": "6 O (4 at 2.01 to 2.09 and 2 at 2.42 to 2.46 Å)", "Ti1 and Ti3": "6 O at 1.87 to 2.14 Å [TiO₆ octahedron, uneven bonds, angles 72 to 101°]", "Ti2": "6 O at 1.85 to 2.08 Å [TiO₆ octahedron, uneven bonds, angles 75 to 101°]", "P1, P2, P3, P4, P5 and P6": "4 O at 1.48 to 1.57 Å", "O1, O4, O8, O12, O13, O16, O17, O20 and O21": "1 P at 1.53 to 1.55 Å and 1 Ti at 1.85 to 1.91 Å (P–O–Ti 148 to 161°)", "O2 and O7": "1 P at 1.50 to 1.51 Å and 2 Cu (1 at 1.94 to 1.98 and 1 at 2.31 to 2.43 Å)", "O3, O6, O11, O14, O18 and O19": "1 P at 1.56 to 1.57 Å, 1 Ti at 2.01 to 2.14 Å and 1 Cu at 2.01 to 2.09 Å", "O5, O10 and O24": "1 P at 1.48 to 1.49 Å and 1 Cu at 1.90 to 2.02 Å (P–O–Cu 139 to 156°)", "O9, O15 and O23": "1 P at 1.54 Å, 1 Ti at 1.94 to 1.95 Å (P–O–Ti 130 to 138°) and 1 Cu at 2.41 to 2.46 Å", "O22": "1 P at 1.52 Å and 2 Cu at 2.00 and 2.15 Å"}, "shortest_distances_of_other_pairs_Å": {"Cu–Cu": 2.93, "Cu–Ti": 2.95}, "lowest_mixture_of_other_formulas": [{"formula": "TiP2O7", "space_group": "P2_1/c", "share_of_atoms": 0.417, "formation_energy_eV_per_atom": -2.761, "structure_is_by_analogy": true}, {"formula": "CuTi2O2(PO4)2", "space_group": "P2_1/c", "share_of_atoms": 0.312, "formation_energy_eV_per_atom": -2.629, "structure_is_from": "OQMD"}, {"formula": "Cu3(PO4)2", "space_group": "P-1", "share_of_atoms": 0.271, "formation_energy_eV_per_atom": -1.772, "structure_is_from": "the Materials Project"}], "energy_above_that_mixture_meV_per_atom": 45}, "structure": {"cell": {"a": 8.256, "b": 8.312, "c": 8.538, "alpha": 117.52, "beta": 92.52, "gamma": 117.96}, "sites": [["Cu", "1a", 0, 0, 0], ["Cu", "1a", 0.1314, 0.704, 0.8443], ["Cu", "1a", 0.4976, 0.0019, 0.5052], ["Ti", "1a", 0.3529, 0.2973, 0.6569], ["Ti", "1a", 0.6376, 0.7106, 0.3567], ["Ti", "1a", 0.8551, 0.2911, 0.1535], ["P", "1a", 0.0531, 0.7903, 0.5388], ["P", "1a", 0.2366, 0.4819, 0.0353], ["P", "1a", 0.4522, 0.2149, 0.2618], ["P", "1a", 0.5395, 0.8067, 0.7611], ["P", "1a", 0.7523, 0.5267, 0.9716], ["P", "1a", 0.931, 0.2136, 0.4705], ["O", "1a", 0.0151, 0.5725, 0.381], ["O", "1a", 0.0496, 0.8164, 0.7256], ["O", "1a", 0.0726, 0.2972, 0.0503], ["O", "1a", 0.1033, 0.2038, 0.5325], ["O", "1a", 0.1754, 0.6015, 0.9895], ["O", "1a", 0.255, 0.9733, 0.562], ["O", "1a", 0.2602, 0.0715, 0.1074], ["O", "1a", 0.3055, 0.3628, 0.8842], ["O", "1a", 0.3923, 0.6444, 0.2313], ["O", "1a", 0.3916, 0.8496, 0.8249], ["O", "1a", 0.4397, 0.1728, 0.4218], ["O", "1a", 0.4822, 0.5736, 0.6961], ["O", "1a", 0.5241, 0.4551, 0.3506], ["O", "1a", 0.564, 0.837, 0.5939], ["O", "1a", 0.5937, 0.3489, 0.7785], ["O", "1a", 0.6144, 0.1912, 0.1943], ["O", "1a", 0.6701, 0.6195, 0.1217], ["O", "1a", 0.7294, 0.014, 0.43], ["O", "1a", 0.7406, 0.9672, 0.9207], ["O", "1a", 0.8179, 0.4058, 0.0213], ["O", "1a", 0.8939, 0.815, 0.4754], ["O", "1a", 0.912, 0.7142, 0.9672], ["O", "1a", 0.9339, 0.1825, 0.278], ["O", "1a", 0.9381, 0.4092, 0.6109]], "relaxed_in": "r²SCAN+U (U = 3 eV on Cu and 1.4 eV on Ti)", "before_relaxation": {"source": "a calculated one from the Alexandria database", "space_group": "R3", "cell": {"a": 8.617, "c": 20.859}, "sites": [["Cu", "3a", 0, 0, 0], ["Cu", "3a", 0, 0, 0.1421], ["Cu", "3a", 0, 0, 0.4996], ["Ti", "3a", 0, 0, 0.3549], ["Ti", "3a", 0, 0, 0.6421], ["Ti", "3a", 0, 0, 0.8562], ["P", "9b", 0.0009, 0.7067, 0.7488], ["P", "9b", 0.0418, 0.3744, 0.9137], ["O", "9b", 0.0004, 0.8109, 0.8093], ["O", "9b", 0.0033, 0.2034, 0.1851], ["O", "9b", 0.0037, 0.1883, 0.3075], ["O", "9b", 0.0177, 0.8341, 0.421], ["O", "9b", 0.0261, 0.1863, 0.9216], ["O", "9b", 0.1528, 0.6799, 0.3562], ["O", "9b", 0.1626, 0.4865, 0.2459], ["O", "9b", 0.1726, 0.6958, 0.7403]]}}, "notes_on_the_results": {"notes": ["The crystal's relaxation began in space group R3 with 36 atoms in the primitive cell, and didn't keep that symmetry.", "Through its 6 O, Cu1 shares faces with 1 Cu and 1 Ti, and corners with 6 P. Through its 6 O, Cu2 shares a face with 1 Cu, and corners with 6 P. Through its 6 O, Cu3 shares faces with 2 Ti, and corners with 6 P. Through its 6 O, each Ti shares a face with 1 Cu, and corners with 6 P. Through its 4 O, each P shares corners with 3 Cu and 3 Ti.", "Another structure of this formula, one from the Materials Project in space group P2_1/m, lies 21 meV per atom below the crystal. That structure has a formation energy of −2.428 eV per atom and 11.7 Å³ per atom, and is listed with 24 atoms in its primitive cell. On its own mesh of k-points, that structure's gap is 2.4 eV in r²SCAN+U (a full calculation may find another magnetic order, and a gap that differs by about 1 eV).", "The magnetic order is undecided, since the lowest states are too close to rank with confidence.", "The gap depends on the order: in r²SCAN+U and on the same k-points, another state, with opposed spins and no net moment, has a gap that is 0.07 eV wider.", "Occupations of the d shells' natural orbitals, out of 1 for each spin, with U = 3 eV on Cu and 1.4 eV on Ti: Cu1, majority 1.00 × 2, 0.99 × 3 and minority 1.00 × 3, 0.99, 0.24; Cu2, majority 1.00, 0.99 × 4 and minority 1.00 × 2, 0.99 × 2, 0.22; Cu3, majority 1.00 × 3, 0.99 × 2 and minority 1.00 × 3, 0.99, 0.27; Ti1, 0.28, 0.26, 0.18, 0.17, 0.15 in both spins. Other sites are left out.", "The electrons with a U may settle in several states, and this is the lowest that a search found in this cell. The orbitals with a U have less symmetry than the starting structure, and the atoms were free to follow.", "The band gap runs from the top of the valence bands at the zone-boundary point k = (0.5, −0.5, 0) in the majority spin to the bottom of the conduction bands at the zone-boundary point k = (0.5, −0.5, 0) in the other. The least direct gap within one spin lies at the zone-boundary point k = (0.5, −0.5, 0). Here k is in the reciprocal axes of the conventional cell."]}, "run_times": {"relaxation_and_ground_state": ["The learned potential PET-MAD, first guess at the structure, which DFT may not use (36 atoms): 17 s on 4 vCPUs (AMD EPYC).", "r²SCAN+U single point, 3 runs (36 atoms, 3×3×3 k-mesh, spin-polarised): 43 s to 8.2 min each on 16 vCPUs (Intel Xeon), summing to 14 min.", "r²SCAN+U search for the lowest filling of the orbitals, 3 runs (36 atoms, spin-polarised, light settings): from 62 s (8 k-points) to 22 min (9 k-points) on 4 vCPUs (AMD EPYC), summing to 27 min.", "r²SCAN+U single point, 54 runs: from 15 s (36 atoms, 3×3×3 k-mesh, light settings) to 3.7 min (36 atoms, 5×5×5 k-mesh, spin-polarised) on 16 vCPUs, summing to 82 min.", "r²SCAN+U relaxation, 2 runs (36 atoms, spin-polarised): 1.8 min (48 k-points, 11 steps) and 8.5 min (98 k-points, 10 steps) on 16 vCPUs.", "r²SCAN+U single point with band energies, 3 runs (36 atoms, 120 k-points, spin-polarised): from 2.7 min (bands at 24 k-points) to 6.7 min (bands at 197 k-points) on 16 vCPUs (Intel Xeon), summing to 13 min.", "Together these used 33 vCPU-hours."]}}